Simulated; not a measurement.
{"formula": "GaSiTe", "space_group": "R-3m", "property": "electronic permittivity and Born charges", "method": {"name": "HSE06 perturbation theory, with the ions held, on the structure from r²SCAN+rVV10", "program": "dft", "known_error": "In our tests of HSE06 on 19 crystals without moments, the electronic permittivity was typically 2% from the measured one, and at worst 35% too low."}, "notes": ["Those differ slightly, which adds to the error of any difference between the runs, and can by itself fail a check.", "The indices and the reflectance, at normal incidence, hold well below the gap and above the vibrations, and the polarisability is by Clausius and Mossotti's relation. A single permittivity is a mean over directions, and the single index and the reflectance follow from the mean electronic permittivity. The principal indices are listed lowest first, and the birefringence is their spread.", "Tensors have x along a and y in the plane of a and b, and a Born tensor is that of the atom at its site's listed position, with a row for each direction of the field.", "The structure's stability wasn't tested in HSE06.", "The values leave out spin–orbit coupling.", "The remaining notes are on the crystal's structure and ground state.", "Without spin–orbit coupling, a narrow gap in r²SCAN+rVV10 of a compound of Sb, Te, Hg or Tl can be too wide as well as too narrow."], "caution": "Some of these results are doubtful; see the notes after them.", "structure": {"cell": {"a": 3.982, "c": 34.869}, "sites": [["Ga", "6c", 0, 0, 0.2455], ["Si", "6c", 0, 0, 0.177], ["Te", "6c", 0, 0, 0.3841]], "relaxed_in": "r²SCAN+rVV10", "starting_structure": "a calculated one, made by putting other elements into a structure from the Materials Project or the Crystallography Open Database and relaxing it with the learned potential PET-OMat"}, "values": {"electronic_permittivity": 8.97, "refractive_index": 2.99, "principal_refractive_indices": [2.737, 3.116, 3.116], "birefringence": 0.378, "reflectance_below_the_gap": 0.249, "electronic_polarisability_Å3_per_formula_unit": 13.8, "electronic_permittivity_tensor": [[9.71, 0, 0], [0, 9.71, 0], [0, 0, 7.49]], "born_charges_e": [{"site": "Ga", "mean": 1.85, "tensor": [[2.23, 0, 0], [0, 2.23, 0], [0, 0, 1.07]]}, {"site": "Si", "mean": -0.15, "tensor": [[-0.1, 0, 0], [0, -0.1, 0], [0, 0, -0.25]]}, {"site": "Te", "mean": -1.7, "tensor": [[-2.13, 0, 0], [0, -2.13, 0], [0, 0, -0.82]]}]}, "ground_state": {"method": "r²SCAN+rVV10", "program": "dft", "energy_above_hull_meV_per_atom": 25, "magnetic_order": "none"}, "notes_on_the_results": {"notes": ["The field's k-mesh was a little too coarse. So HSE06's response is corrected by two thirds of the change that r²SCAN shows from that mesh to a converged one, since HSE06's electronic permittivity changed by about that share in our tests. Uncorrected, the mean electronic permittivity is 8.70.", "Where the gap without exact exchange is narrow or closed, as it is here, HSE06's electronic permittivity can be far off."]}, "run_times": {"this_property": ["HSE06 single point (6 atoms, 64 k-points): 9 s on 16 vCPUs (AMD EPYC).", "HSE06 DFPT permittivity and Born charges with their ground state (6 atoms, 64 k-points): 15 min on 16 vCPUs (AMD EPYC).", "r²SCAN DFPT permittivity and Born charges with their ground state (6 atoms, 64 k-points): 93 s on 4 vCPUs (AMD EPYC).", "r²SCAN DFPT permittivity and Born charges with their ground state (6 atoms, 169 k-points, 675-point k-mesh for the density and further k-points of its own for the field's response): 41 s on 16 vCPUs (AMD EPYC).", "Together these used 4.3 vCPU-hours."]}}